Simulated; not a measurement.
{"formula": "BaPtSn2Ge", "space_group": "I4mm", "property": "electric field gradients and quadrupole couplings", "method": {"name": "r²SCAN", "program": "dft", "known_error": "These runs use's own PAW data, which differ from the ground state's."}, "notes": ["The gradients are for atoms at rest. Vzz is the tensor's principal value of largest size. A coupling is the size of eQVzz/h, for the isotope's tabulated quadrupole moment Q (Stone, IAEA, INDC(NDS)-0833, 2021).", "Spin–orbit coupling is left out, which can move the gradients at and beside Pt and Sn. In our tests it moved some heavy elements' by next to nothing, and Bi's in Bi₂Se₃ by over half.", "We haven't compared a gradient at Pt with measurement, so the known error doesn't cover it."], "caution": "Some of these results are doubtful; see the notes after them.", "values": {"sites": {"Ba": {"Vzz_1e21_V_per_m2": 3.47, "asymmetry": 0.0, "isotope": "137Ba", "quadrupole_coupling_size_MHz": 19.8, "highest_NQR_line_MHz": 9.91}, "Pt": {"Vzz_1e21_V_per_m2": -7.68, "asymmetry": 0.0, "Vzz_axis": "along c (towards a neighbouring Ge)"}, "Sn": {"Vzz_1e21_V_per_m2": 20.7, "asymmetry": 0.22}, "Ge": {"Vzz_1e21_V_per_m2": -8.05, "asymmetry": 0.0, "isotope": "73Ge", "quadrupole_coupling_size_MHz": 38.1, "highest_NQR_line_MHz": 6.36}}}, "structure": {"cell": {"a": 4.81, "c": 10.888}, "sites": [["Ba", "2a", 0, 0, 0], ["Pt", "2a", 0, 0, 0.3568], ["Sn", "4b", 0, 0.5, 0.2434], ["Ge", "2a", 0, 0, 0.5838]], "relaxed_in": "r²SCAN", "starting_structure": "a calculated one from the Open Quantum Materials Database"}, "ground_state": {"method": "r²SCAN", "program": "dft", "energy_above_hull_meV_per_atom": 1, "magnetic_order": "none"}, "notes_on_the_results": {"notes": ["By Löwdin's projections in the DFT code, Pt's d orbitals hold 9.04 electrons, and dxy + dx²−y² − (dxz + dyz)/2 − dz² is −0.03, with z along the axis of Vzz. These counts move charge from anions to cations, so they compare only between sites with like neighbours, and to about 0.03 electron. A positive imbalance makes Vzz more positive, but uneven p orbitals, which aren't counted, often outweigh it.", "The gradient at Pt is what is left of large parts that cancel.", "At Ba, Sn and Ge, a coarser mesh of k-points may change the gradient by up to a quarter, or by 0.04 × 10²¹ V/m² where it is small."]}, "run_times": {"this_property": ["r²SCAN single point with electric field gradients (5 atoms, 3,200 k-points): 97 s on 4 vCPUs (Intel Xeon).", "r²SCAN single point with electric field gradients on a coarser k-mesh as a check (5 atoms, 1,600 k-points): 17 s on 4 vCPUs (Intel Xeon).", "r²SCAN single point (5 atoms, 800 k-points): 25 s on 4 vCPUs (AMD EPYC).", "Together these used 9.3 vCPU-minutes."]}}